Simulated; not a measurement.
{"formula": "Tl2HgUI6", "space_group": "P1", "property": "refractive index and optical absorption", "method": {"name": "r²SCAN+U by independent particles, moved to HSE06's gap, without excitons, local fields, phonons or spin–orbit coupling", "program": "dft", "known_error": "We have no test on magnets, and in our tests on 54 other crystals with direct gaps over 1.2 eV, it missed the refractive index measured below the gap by 3% on average."}, "notes": ["Spin–orbit coupling, which is left out, splits a partly filled f shell, and may change the gap and this spectrum markedly.", "The onsets share the error of HSE06's gap. We have no test on such magnets, and in our tests on four magnetic dioxides of actinides HSE06 missed the measured gap by 0.3 eV on average.", "Coordinates of k are in the reciprocal axes of the conventional cell.", "The remaining notes are on the crystal's structure and ground state.", "The ground state's moments on uranium are the spins alone, without the orbital moments that spin–orbit coupling brings. The real moments on uranium, and their order, may be quite different, or they may vanish.", "An order of f orbitals can distort a crystal far more here than it really does.", "In our tests on UO₂, CeO₂ and CeF₃, the gap in r²SCAN+U was about 1 to 3 eV too narrow (against the measured gaps in Chen and Kaltsoyannis, J. Phys. Chem. C 126, 11426, 2022; Lukens et al., Chemical Science, 2023; and Itoh et al., Journal of Luminescence, 2009).", "r²SCAN+U can choose the wrong magnetic order, or give one to a crystal that really has none."], "caution": "The crystal's structure or ground state is in some doubt; see the notes after the results.", "structure": {"cell": {"a": 8.037, "b": 8.235, "c": 8.804, "alpha": 70.86, "beta": 79.11, "gamma": 65.58}, "sites": [["Tl", "1a", 0, 0, 0], ["Tl", "1a", 0.3318, 0.577, 0.4301], ["Hg", "1a", 0.9293, 0.9186, 0.4333], ["U", "1a", 0.3499, 0.372, 0.9543], ["I", "1a", 0.0544, 0.5279, 0.1941], ["I", "1a", 0.0648, 0.4012, 0.7562], ["I", "1a", 0.3184, 0.762, 0.7474], ["I", "1a", 0.3865, 0.9781, 0.148], ["I", "1a", 0.631, 0.359, 0.1443], ["I", "1a", 0.6468, 0.2109, 0.7161]], "relaxed_in": "r²SCAN+U (U = 1 eV on uranium)", "starting_structure": "a calculated one from the Alexandria database"}, "values": {"refractive_index_at_long_wavelengths": 2.05, "electronic_permittivity": 4.2, "refractive_index_at_589_nm": 2.17, "refractive_index_at_589_nm_by_polarisation": {"at 36° from b": 2.1, "at 28° from c": 2.2, "at 54° from b": 2.21}, "birefringence_at_long_wavelengths": 0.081, "birefringence_at_589_nm": 0.109, "abbe_number": null, "onset_of_direct_absorption_at_1_per_μm_eV": 2.41, "onset_above_band_gap_eV": 0.11, "onset_of_direct_absorption_at_10_per_μm_eV": 4.18, "direct_absorption_at_589_nm_per_μm": 0, "efficiency_of_an_ideal_solar_cell_0.5_μm_thick_by_direct_absorption_percent": 11.7}, "ground_state": {"method": "r²SCAN+U", "program": "dft", "energy_above_hull_meV_per_atom": 75, "magnetic_order": "ferromagnetic", "kind_of_order_is_decided_in_this_method": false}, "notes_on_the_results": {"notes": ["Every transition is moved up by 0.99 eV, which makes the least direct gap 2.39 eV, as in HSE06. The band gap in HSE06 is 2.30 eV, and without phonons nothing is absorbed between the two.", "The transition across r²SCAN+U's least direct gap, at a point near k = (0.33, −0.07, 0.08), is forbidden or nearly so: its Kane energy 2|p|²/m is under 0.01 eV. The first transition at that point whose mean Kane energy is 1 eV or more lies 2.08 eV higher.", "Some polarisation reaches 1 per μm at 2.40 eV, and at 2.71 eV all of them do, a spread of 0.32 eV. The first polarisation lies at 20° from c and the last at 21° from b, 81° apart. In between, the strongest absorption falls back to 1.2 per μm, at 2.62 eV.", "Up to 9 eV, the mean ε₂, smoothed by 0.1 eV, has peaks of 0.67 at 3.2 eV and 7.9 at 5.5 eV.", "The mean index rises by 0.0979 from 656 to 486 nm, for an Abbe number of 11.9, which doesn't count, since the crystal absorbs at or near those wavelengths.", "Sunlight (AM1.5G) offers 8.9 mA/cm² above the band gap of 2.30 eV, of which a film 500 nm thick on a mirror, with no reflection at its front, absorbs 6.4 by direct transitions. With only the radiative loss of a perfect absorber with that gap, a film's efficiency would be 11.7%.", "In a magnet one shift for all transitions is crude, and those within an ion's own shell, which colour many such crystals, are missing. With Tl and uranium, spin–orbit coupling could lower the edge by anything from almost nothing to about 1.2 eV, and no value from this spectrum is corrected for that. If p, d or f levels of Tl, Hg, uranium and I form a band edge, spin–orbit coupling mixes them, which can brighten a weak or forbidden transition, though not one that parity forbids, and can shrink the spread between polarisations. r²SCAN+U misplaces the f levels of uranium, so the transitions from or to them are unreliable.", "The remaining notes are on the crystal's structure and ground state.", "The crystal's relaxation moved far from the starting structure.", "The crystal's relaxation began in space group R3 with 10 atoms in the primitive cell, and didn't keep that symmetry.", "The magnetic order is undecided, since the lowest states are too close to rank with confidence. The spins lie 8.0 Å or more apart and hardly couple, so they would be paramagnetic at all but the lowest temperatures."]}, "run_times": {"this_property": ["HSE06 single point with band energies, 2 runs (10 atoms, 18 k-points, bands at 11 k-points, spin-polarised): 23 to 29 min each on 32 vCPUs (Intel Xeon).", "PBEsol+U single point, with its SCF unconverged (10 atoms, 8 k-points, spin-polarised): 3.0 min on 4 vCPUs (Intel Xeon).", "PBEsol+U single point, 2 runs (10 atoms, 8 k-points, spin-polarised): 38 s to 6.5 min each on 4 vCPUs (Intel Xeon).", "PBEsol+U search for the lowest filling of the orbitals (10 atoms, 8 k-points, spin-polarised, light settings): 7.7 min on 4 vCPUs (Intel Xeon).", "r²SCAN+U single point with independent-particle optics, 2 runs (10 atoms, 96 k-points, spin-polarised): 5.1 min (1 k-point for the optics, 32 empty bands) and 36 min (93 empty bands, k·p interpolation between the k-points) on 16 vCPUs (Intel Xeon).", "Together these used 40 vCPU-hours."]}}